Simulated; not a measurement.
{"formula": "Rb2NaVF6", "space_group": "R-3m", "property": "band gap", "method": {"name": "HSE06, without phonons or spin–orbit coupling", "program": "dft", "known_error": "In our tests on 44 magnetic insulators of 3d metals, HSE06 missed the measured gap, mostly an edge of absorption, by 0.7 eV on average, and was usually too wide."}, "notes": ["The least direct gap is taken within one spin.", "Excitations within a partly filled d shell can absorb light far below this gap.", "Coordinates of k are in the reciprocal axes of the conventional cell.", "The remaining notes are on the crystal's structure and ground state.", "r²SCAN+U can choose the wrong magnetic order, or give one to a crystal that really has none.", "With a U, an order of the d orbitals can distort a crystal far more than it really does."], "caution": "The crystal's structure or ground state is in some doubt; see the notes after the results.", "values": {"band_gap_eV": 3.62, "gap_type": "indirect", "valence_top_at": "zone-boundary point k = (0, 0.5, 1)", "conduction_bottom_at": "Γ", "least_direct_gap_eV": 3.7, "least_direct_gap_at": "zone-boundary point k = (0, 0.5, 1)", "sizes_of_the_largest_moments_within_atomic_spheres_μB": {"V": 1.55}}, "structure": {"cell": {"a": 5.963, "c": 14.672}, "sites": [["Rb", "6c", 0, 0, 0.2492], ["Na", "3a", 0, 0, 0], ["V", "3b", 0, 0, 0.5], ["F", "18h", 0.1539, 0.8461, 0.577]], "relaxed_in": "r²SCAN+U (U = 1 eV on V)", "starting_structure": "a measured one from the Crystallography Open Database"}, "ground_state": {"method": "r²SCAN+U", "program": "dft", "energy_above_hull_meV_per_atom": 0, "band_gap_eV": 1.8, "magnetic_order": "ferromagnetic", "kind_of_order_is_decided_in_this_method": false}, "notes_on_the_results": {"notes": ["Both edges belong to the majority spin.", "The remaining notes are on the crystal's structure and ground state.", "The crystal's structure is within 0.1 Å of space group Fm-3m.", "The crystal's relaxation began in space group Fm-3m with 10 atoms in the primitive cell, and didn't keep that symmetry.", "The magnetic order is undecided, since the lowest states are too close to rank with confidence.", "The gap depends on the order: in r²SCAN+U and on the same k-points, another state, with opposed spins and no net moment, has a gap that is 0.06 eV wider."]}, "run_times": {"this_property": ["HSE06 single point (10 atoms, 4×4×4 k-mesh, spin-polarised): 17 s on 16 vCPUs (AMD EPYC)."]}}